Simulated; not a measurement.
{"formula": "Zr5Pb3Sb", "space_group": "P6_3/mcm", "property": "plasma frequency and Fermi velocity", "method": {"name": "r²SCAN", "program": "The DFT code and BoltzTraP2 26.3.1", "known_error": "In our tests on 28 metals, its plasma frequencies missed the measured ones by 13% in the median and were mostly too high, most of all in the magnets Fe and FeSn, at 1.7 and 2.6 times the measured."}, "notes": ["BoltzTraP2 interpolated the bands from 768 irreducible k-points. The sums over the Fermi surface are at 300 K, without spin–orbit coupling. The plasma frequency is Drude's, unscreened. All electrons are taken to have one mean free path λ, which isn't calculated. Correlations that make electrons heavier are left out."], "values": {"plasma_frequency_eV": 2.72, "rms_fermi_velocity_1e5_m_per_s": 3.93, "resistivity_times_mean_free_path_1e-16_ohm_m2": 27.7, "lowest_plasma_frequency_eV": 2.07, "highest_plasma_frequency_eV": 3.71, "resistivity_times_mean_free_path_along_best_axis_1e-16_ohm_m2": 15.9, "resistivity_times_mean_free_path_along_worst_axis_1e-16_ohm_m2": 43.8}, "structure": {"cell": {"a": 8.908, "c": 6.055}, "sites": [["Zr", "4d", "1/3", "2/3", 0], ["Zr", "6g", 0.2775, 0, 0.25], ["Pb", "6g", 0.6117, 0, 0.25], ["Sb", "2b", 0, 0, 0]], "relaxed_in": "r²SCAN", "starting_structure": "a calculated one from the Open Quantum Materials Database"}, "ground_state": {"method": "r²SCAN", "program": "dft", "energy_above_hull_meV_per_atom": 0, "magnetic_order": "none"}, "notes_on_the_results": {"notes": ["The plasma frequency is 2.07 eV in the ab plane and 3.71 along c, with a root mean square of 2.72. On their own k-mesh, these sums have 0.42 states per eV and atom at the Fermi level.", "The resistivity times λ is 43.8 × 10⁻¹⁶ Ω m² in the ab plane and 15.9 along c, with a harmonic mean of 27.7."]}, "run_times": {"this_property": ["r²SCAN single point with band energies, 9 runs (18 atoms, 175 k-points): from 11 s (bands at 30 k-points) to 99 s (bands at 768 k-points) on 16 vCPUs (AMD EPYC), summing to 6.5 min.", "BoltzTraP2, band interpolation and Boltzmann transport, 5 runs (18 atoms, 9 bands): from 3 s (30 irreducible k-points) to 10 s (768 irreducible k-points) on 4 vCPUs (AMD EPYC), summing to 24 s.", "Together these used 1.8 vCPU-hours."]}}